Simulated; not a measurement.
{"formula": "K3Mn2Cl7", "space_group": "I4/mmm", "property": "phonon spectrum", "method": {"name": "harmonic phonons by finite displacements in r²SCAN+U+rVV10", "program": "Our DFT code for the forces and phonopy 4.13 for the interpolation, with our own scripts for the force constants and sums", "known_error": "In our tests of r²SCAN, 11 of 136 crystals with a measured structure had an imaginary mode, and in 7 crystals whose lowest mode was at 20i to 73i cm⁻¹, VASP's lay within 9 cm⁻¹ of it."}, "notes": ["The force constants are from frozen waves at 8 distinct wavevectors, on a superlattice that is at least 14 Å across.", "Its magnetic state has less symmetry than its space group, as has any distortion that comes with it, which can split modes, and where it makes two kinds of one named point, the softer is listed.", "The LO–TO splitting is from Born charges and ε∞ found by perturbation theory in our DFT code with PBEsol+U, on the crystal as relaxed in PBEsol+U, with a U of 3.9 eV on Mn, so the longitudinal modes and the highest frequency are less sure than the rest.", "The optical frequencies at Γ are without the shift of the longitudinal modes.", "The zone's boundary is listed only where a wave doubles the cell.", "The dispersion's lines are in the reciprocal axes of the conventional cell, and run from Γ up to the wave that doubles the primitive cell. A point with * is interpolated, which is least sure for the lowest branches, and can make a real mode imaginary. At ζ = 0 the longitudinal modes have their shift for that direction. The moments make some equivalent directions unlike. Each line is only one of those, and its indices don't say which.", "A negative frequency is an imaginary one.", "Wavevectors q are in the reciprocal axes of the conventional cell.", "The remaining notes are on the crystal's structure and ground state.", "In our tests on five chlorides and bromides, the gap in r²SCAN with a U was up to 1.5 eV too narrow.", "r²SCAN+U+rVV10 can choose the wrong magnetic order, or give one to a crystal that really has none."], "caution": "Some of these results are doubtful; see the notes after them.", "values": {"has_imaginary_modes": true, "most_imaginary_frequency_cm-1": -47, "most_imaginary_at": "q = (1/2, 1/2, 0)", "highest_frequency_cm-1": 310, "optical_frequencies_at_gamma_cm-1": [40, 40, 53, 53, 55, 55, 65, 65, 88, 88, 88, 94, 94, 99, 100, 101, 101, 102, 116, 116, 119, 119, 119, 121, 138, 171, 237, 252, 263, 268, 268, 269, 269], "highest_longitudinal_frequency_at_gamma_cm-1": 308, "frequencies_at_zone_boundary_cm-1": {"q = (1/2, 1/2, 0)": [-47, -41, -22, -21, 15, 33, 61, 61, 71, 72, 77, 81, 87, 91, 92, 102, 103, 125, 127, 128, 146, 146, 146, 157, 159, 176, 194, 195, 201, 201, 203, 203, 229, 236, 298, 308], "q = (1/2, 0, 1/2)": [-32, 50, 50, 52, 59, 59, 60, 62, 65, 72, 89, 91, 91, 92, 94, 105, 105, 112, 114, 114, 114, 117, 119, 135, 138, 151, 155, 183, 203, 205, 231, 241, 265, 266, 277, 285], "q = (0, 0, 1)": [18, 18, 35, 35, 54, 54, 54, 58, 58, 61, 61, 65, 86, 92, 92, 92, 92, 100, 101, 101, 102, 116, 116, 119, 119, 123, 146, 158, 170, 239, 268, 268, 269, 269, 279, 284]}, "dispersion_cm-1": {"(ζ, 0, 0)": {"ζ = 0": [0, 0, 0, 40, 40, 53, 53, 55, 65, 65, 75, 88, 88, 89, 94, 94, 99, 100, 101, 102, 102, 116, 116, 119, 119, 121, 138, 162, 171, 237, 252, 263, 268, 268, 269, 308], "ζ = 1/2*": [-32, 50, 50, 52, 59, 59, 62, 62, 65, 72, 86, 91, 91, 93, 95, 105, 105, 113, 114, 114, 114, 114, 126, 126, 143, 149, 156, 183, 203, 205, 231, 241, 265, 266, 277, 285], "ζ = 1": [18, 18, 35, 35, 54, 54, 54, 58, 58, 61, 61, 65, 86, 92, 92, 92, 92, 100, 101, 101, 102, 116, 116, 119, 119, 123, 146, 158, 170, 239, 268, 268, 269, 269, 279, 284]}, "(ζ, ζ, 0)": {"ζ = 0": [0, 0, 0, 40, 40, 53, 53, 55, 65, 65, 75, 88, 88, 89, 94, 94, 99, 100, 101, 102, 102, 116, 116, 119, 119, 121, 138, 162, 171, 237, 252, 263, 268, 268, 269, 308], "ζ = 1/4*": [23, 34, 36, 43, 51, 60, 61, 61, 69, 72, 73, 73, 77, 83, 88, 92, 112, 117, 118, 127, 131, 132, 133, 135, 150, 156, 160, 165, 178, 196, 237, 238, 240, 243, 308, 308], "ζ = 1/2": [-47, -41, -22, -21, 15, 33, 61, 61, 71, 72, 77, 81, 87, 91, 92, 102, 103, 125, 127, 128, 146, 146, 146, 157, 159, 176, 194, 195, 201, 201, 203, 203, 229, 236, 298, 308]}, "(0, 0, ζ)": {"ζ = 0": [0, 0, 0, 40, 40, 53, 53, 55, 55, 65, 65, 88, 88, 91, 94, 94, 99, 100, 101, 101, 102, 116, 116, 119, 119, 119, 133, 156, 171, 251, 263, 268, 268, 269, 269, 289], "ζ = 1/2*": [12, 12, 30, 38, 38, 54, 54, 56, 56, 64, 64, 83, 90, 90, 91, 93, 93, 100, 101, 101, 102, 116, 116, 119, 119, 120, 142, 156, 171, 243, 268, 268, 269, 269, 271, 287], "ζ = 1": [18, 18, 35, 35, 54, 54, 54, 58, 58, 61, 61, 65, 86, 92, 92, 92, 92, 100, 101, 101, 102, 116, 116, 119, 119, 123, 146, 158, 170, 239, 268, 268, 269, 269, 279, 284]}}, "density_of_states": {"bin_width_cm-1": 20, "percent_of_modes": [1, 5, 11, 14, 12, 11, 10, 8, 4, 4, 3, 5, 4, 2, 2, 3], "percent_imaginary": 2.2}, "mean_frequency_cm-1": null, "zero_point_energy_meV_per_atom": null, "vibrational_entropy_J_per_K_mol_atoms": null, "isochoric_heat_capacity_J_per_K_mol_atoms": null}, "structure": {"cell": {"a": 4.997, "c": 25.327}, "sites": [["K", "2a", 0, 0, 0], ["K", "4e", 0, 0, 0.1807], ["Mn", "4e", 0, 0, 0.399], ["Cl", "2b", 0, 0, 0.5], ["Cl", "4e", 0, 0, 0.3014], ["Cl", "8g", 0, 0.5, 0.0964]], "relaxed_in": "r²SCAN+U+rVV10 (U = 1.7 eV on Mn)", "starting_structure": "a calculated one from the Materials Project"}, "ground_state": {"method": "r²SCAN+U+rVV10", "program": "our DFT code", "energy_above_hull_meV_per_atom": 19, "magnetic_order": "antiferromagnetic"}, "notes_on_the_results": {"notes": ["There are imaginary modes at 3 of the 8 wavevectors that were calculated. The lowest calculated mode is 47i cm⁻¹ at q = (1/2, 1/2, 0). It has 89% of its kinetic energy on Cl and 11% on K. Cl moves furthest. So the crystal would distort at 0 K, unless zero-point motion prevents it. Heat can make such a structure stable, which harmonic phonons can't show.", "The sums over the modes don't count as values, since they need every mode to be real. With every imaginary mode, which is 2.2% of all, taken as a real one of the same size, the sums over the zone give a mean frequency of 127 cm⁻¹, a zero-point energy of 23.7 meV per atom, and at 298 K an entropy of 42.2 and a heat capacity of 23.9 J/(K·mol of atoms).", "The forces are those of its calculated antiferromagnetic order at 0 K."]}, "run_times": {"this_property": ["Our DFT code, r²SCAN+U+rVV10 single point, 77 runs (spin-polarised): from 14 s (24 atoms, 48 k-points) to 4.7 min (48 atoms, 24 k-points) on 16 vCPUs, summing to 93 min.", "Our DFT code, PBEsol+U single point (24 atoms, 24 k-points, spin-polarised): 25 s on 4 vCPUs (Intel Xeon).", "Our DFT code, PBEsol+U single point (24 atoms, 64 k-points, spin-polarised): 17 s on 16 vCPUs (Intel Xeon).", "Our DFT code, PBEsol+U relaxation (24 atoms, 24 k-points, spin-polarised, 4 steps): 13 s on 16 vCPUs (Intel Xeon).", "Our DFT code, PBEsol+U single point with band energies, 2 runs (24 atoms, 64 k-points, spin-polarised): 26 s (bands at 21 k-points) and 38 s (bands at 40 k-points) on 16 vCPUs (Intel Xeon).", "Our DFT code, PBEsol+U DFPT permittivity and Born charges with their ground state (24 atoms, 24 k-points, further k-points of its own for the field's response, spin-polarised): 21 s on 16 vCPUs (AMD EPYC).", "phonopy, phonon spectrum and thermal properties from given force constants (12 atoms): 3 s on 4 vCPUs (AMD EPYC).", "phonopy, phonon density of states from given force constants (12 atoms): 2 s on 4 vCPUs (AMD EPYC).", "phonopy, phonon dispersion from given force constants (12 atoms): 2 s on 4 vCPUs (AMD EPYC).", "Together these used 25 vCPU-hours."]}}